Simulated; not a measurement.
{"formula": "Ca2BeSi2O7", "space_group": "P-42_1m", "property": "electric field gradients and quadrupole couplings", "method": {"name": "r²SCAN", "program": "dft", "known_error": "In our tests on 74 crystals, 83 quadrupole couplings of various elements lay typically 10% from the measured ones, and within 25% four times in five, though small ones can be far off."}, "notes": ["The gradients are for atoms at rest. Vzz is the tensor's principal value of largest size. A coupling is the size of eQVzz/h, for the isotope's tabulated quadrupole moment Q (Stone, IAEA, INDC(NDS)-0833, 2021). A site's number counts its element's sites in the structure's order.", "The remaining notes are on the crystal's structure and ground state.", "The gap in r²SCAN is typically 20 to 30% too narrow, by our tests."], "structure": {"cell": {"a": 7.411, "c": 4.984}, "sites": [["Ca", "4e", 0.164, 0.664, 0.4872], ["Be", "2a", 0, 0, 0], ["Si", "4e", 0.3526, 0.8526, 0.0397], ["O", "2c", 0, 0.5, 0.8338], ["O", "4e", 0.3598, 0.8598, 0.7185], ["O", "8f", 0.0863, 0.1647, 0.8185]], "relaxed_in": "r²SCAN", "starting_structure": "a measured one from the Crystallography Open Database"}, "values": {"sites": {"Ca": {"Vzz_1e21_V_per_m2": -2.48, "asymmetry": 0.38, "isotope": "43Ca", "quadrupole_coupling_size_MHz": 2.45, "highest_NQR_line_MHz": 0.517}, "Be": {"Vzz_1e21_V_per_m2": 0.139, "asymmetry": 0.0, "isotope": "9Be", "quadrupole_coupling_size_MHz": 0.178, "highest_NQR_line_MHz": 0.089}, "Si": {"Vzz_1e21_V_per_m2": 3.67, "asymmetry": 0.52}, "O1": {"Vzz_1e21_V_per_m2": 6.08, "asymmetry": 0.48, "Vzz_axis": "at right angles to c", "isotope": "17O", "quadrupole_coupling_size_MHz": 3.77, "highest_NQR_line_MHz": 1.08}, "O2": {"Vzz_1e21_V_per_m2": 4.48, "asymmetry": 0.25, "Vzz_axis": "towards a neighbouring Si", "isotope": "17O", "quadrupole_coupling_size_MHz": 2.77, "highest_NQR_line_MHz": 0.822}, "O3": {"Vzz_1e21_V_per_m2": 4.56, "asymmetry": 0.44, "Vzz_axis": "towards a neighbouring Si", "isotope": "17O", "quadrupole_coupling_size_MHz": 2.82, "highest_NQR_line_MHz": 0.818}}}, "ground_state": {"method": "r²SCAN", "program": "dft", "energy_above_hull_meV_per_atom": 0, "magnetic_order": "none"}, "notes_on_the_results": {"notes": ["By Löwdin's projections, O1's p orbital along the axis of Vzz holds 1.62 electrons, and the two across it 1.78 each on average; O2's p orbital along the axis of Vzz holds 1.64 electrons, and the two across it 1.75 each on average; O3's p orbital along the axis of Vzz holds 1.62 electrons, and the two across it 1.75 each on average. These counts move charge from anions to cations, so they compare only between sites with like neighbours, and to about 0.03 electron. In our tests an imbalance of under 0.2 electron followed the gradient poorly."]}, "run_times": {"this_property": ["r²SCAN single point with electric field gradients (24 atoms, 144 k-points): 21 s on 4 vCPUs (AMD EPYC).", "r²SCAN single point (24 atoms, 144 k-points): 36 s on 4 vCPUs (AMD EPYC).", "Together these used 3.8 vCPU-minutes."]}}